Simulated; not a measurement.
{"formula": "MgPt2In3", "space_group": "Pmc2_1", "property": "orbital make-up of the electronic states", "method": {"name": "r²SCAN, with Löwdin's projections of the states", "program": "our DFT code", "known_error": "In our tests on 61 crystals, our DFT code and VASP agreed within 0.05 eV on a centre and 1 point on a share nine times in ten, but another choice of orbitals often changes a share by 10 to 60% of itself, and typically moves a centre by 0.1 eV, or by 0.3 for an early metal's d and 0.7 for a metal's p."}, "notes": ["Our DFT code projects the states on free atoms' orbitals, made orthogonal by Löwdin's method, and our own script averages over energy, so counts and shares are approximate.", "A shell's centre is the mean energy of the middle 80% of its filled states, over all its element's atoms, and its marks are the means around their 10% and 90% points. Its count includes its share of the bonds, so a formally empty shell has one too.", "Energies are from the Fermi level, and states are counted down to −12 eV, or −17 for In 5s and In 5p. A shell may have gaps between its marks, so its centre is a mean and needn't be a level. Weight in a distant band can pull a mark far out, and the centre too.", "Densities of states are of both spins, and are converged to about 5%, except beside narrow peaks and in dips. Those at the Fermi level are averaged over about 0.1 eV, so beside a steep edge they take in its tail.", "The rest of the states lies in shells that aren't named, such as most elements' outer s, or in no orbital, as between the atoms. Most metals' empty p shells aren't projected on, so their neighbours' counts and shares take in part of that weight.", "These states are calculated without spin–orbit coupling, which would split In 5p and Pt 5d."], "values": {"filled_shells": {"Pt 5d": {"electrons_per_atom": 9.1, "centre_eV": -3.47, "lower_mark_eV": -4.9, "upper_mark_eV": -2.1}, "In 5s": {"electrons_per_atom": 1.2, "centre_eV": -5.92, "lower_mark_eV": -9.0, "upper_mark_eV": -1.4}, "In 5p": {"electrons_per_atom": 2.2, "centre_eV": -3.74, "lower_mark_eV": -7.7, "upper_mark_eV": -0.6}}, "states_at_the_fermi_level_per_eV_per_atom": 0.25, "mean_states_per_eV_per_atom_in_ranges_from_the_fermi_level": {"−1.5 to 0 eV": 0.35, "−0.3 to 0 eV": 0.28, "0 to 0.3 eV": 0.24, "0 to 1.5 eV": 0.27}, "shares_at_the_fermi_level_percent": {"In 5p": 49, "Pt 5d": 21, "In 5s": 12, "the rest": 17}, "states_at_the_fermi_level_per_eV_per_atom_of_its_element": {"Pt 5d": 0.16, "In 5s": 0.061, "In 5p": 0.25}}, "structure": {"cell": {"a": 3.763, "b": 9.159, "c": 6.933}, "sites": [["Mg", "2a", 0, 0.0625, 0], ["Pt", "2a", 0, 0.4106, 0.2743], ["Pt", "2b", 0.5, 0.0918, 0.7129], ["In", "2a", 0, 0.3007, 0.6489], ["In", "2b", 0.5, 0.1913, 0.3202], ["In", "2b", 0.5, 0.415, 0.9735]], "relaxed_in": "r²SCAN", "starting_structure": "a calculated one from the Alexandria database"}, "ground_state": {"method": "r²SCAN", "program": "our DFT code", "energy_above_hull_meV_per_atom": 78, "magnetic_order": "none"}, "notes_on_the_results": {"notes": ["Within 1.5 eV of the Fermi level the density of states, per eV and atom and averaged over about 0.1 eV, is highest (0.41) at −0.60 eV. Within 1.5 eV of the Fermi level it is lowest (0.23) at the upper end of that range."]}, "run_times": {"this_property": ["Our DFT code, r²SCAN single point with density of states (12 atoms, 200 k-points, 1,260-point k-mesh for the density of states): 1.8 min on 16 vCPUs (Intel Xeon)."]}}